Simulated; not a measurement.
{"formula": "MgAgGa2", "space_group": "C2/c", "property": "relaxed structure and formation energy", "method": {"name": "r²SCAN", "program": "dft", "known_error": "On alloys and other crystals with few anions or none in our tests, it missed measured formation enthalpies by 0.05 eV per atom and volumes by 1.5% on average. Its competing phases and elements may have used any of our builds. Put on one zero, their energies agreed within 0.13 meV per atom in nine of ten, but about one magnetic run in fifty ended in another state."}, "notes": ["A learned potential took the relaxation's first steps, and DFT finished it. No distortion of lower symmetry was looked for, except any that an order of spins or orbitals brings, so the crystal may be unstable against one.", "The hull is built from a list of measured and predicted phases of these elements, in the same method. Most of those were relaxed by a learned potential and then loosely by DFT, which in a few left the potential's cell as it was.", "In our tests the cohesive energies of 22 transition metals missed by 0.4 eV per atom on average, and a compound carries its elements' errors in proportion.", "The states at the Fermi level are averaged over about 0.1 eV.", "The formation energy is relative to hcp Mg, fcc Ag and α-Ga."], "values": {"formation_energy_eV_per_atom": -0.03, "energy_above_hull_meV_per_atom": 93, "cohesive_energy_eV_per_atom": 2.6, "band_gap_eV": 0.0, "states_at_fermi_level_per_eV_per_atom": 0.3, "unenhanced_sommerfeld_coefficient_mJ_per_K2_per_mol_of_atoms": 0.7, "density_g_per_cm3": 6.0, "volume_Å3_per_atom": 18.8, "magnetic_order": "none", "dimensions_of_bonding": 3, "is_polar": false, "nearest_neighbours_Å": {"Ga–Ga": 2.56, "Ag–Ga": 2.68, "Mg–Ag": 2.86}, "neighbours": {"Mg": "4 Ag (2 at 2.86 and 2 at 3.17 Å) and 8 Ga at 2.99 to 3.28 Å", "Ag": "4 Ga (2 at 2.68 and 2 at 2.69 Å), 2 Ag at 2.68 Å and 4 Mg (2 at 2.86 and 2 at 3.17 Å)", "Ga": "3 Ga (1 at 2.56, 1 at 2.72 and 1 at 2.86 Å), 2 Ag at 2.68 and 2.69 Å and 4 Mg at 2.99 to 3.28 Å"}, "shortest_distances_of_other_pairs_Å": {"Mg–Mg": 3.94}, "lowest_mixture_of_other_formulas": [{"formula": "Mg2Ga5", "space_group": "I4/mmm", "share_of_atoms": 0.634, "formation_energy_eV_per_atom": -0.137, "structure_is_from": "the Materials Project"}, {"formula": "Mg2Ag6Ga", "space_group": "P4_2/mnm", "share_of_atoms": 0.309, "formation_energy_eV_per_atom": -0.114, "structure_is_from": "Alexandria"}, {"formula": "Ag7Ga2", "space_group": "P-62m", "share_of_atoms": 0.056, "formation_energy_eV_per_atom": -0.014, "structure_is_by_analogy": true}], "energy_above_that_mixture_meV_per_atom": 93}, "structure": {"cell": {"a": 5.087, "b": 12.406, "c": 5.475, "beta": 119.43}, "sites": [["Mg", "4e", 0, 0.1332, 0.25], ["Ag", "4e", 0, 0.7387, 0.25], ["Ga", "8f", 0.179, 0.4216, 0.1295]], "relaxed_in": "r²SCAN", "before_relaxation": {"source": "a calculated one from the Alexandria database", "space_group": "C2/c", "cell": {"a": 5.196, "b": 12.53, "c": 5.3, "beta": 116.72}, "sites": [["Mg", "4e", 0, 0.1396, 0.25], ["Ag", "4e", 0, 0.738, 0.25], ["Ga", "8f", 0.1936, 0.4271, 0.1332]]}}, "notes_on_the_results": {"notes": ["Another structure of this formula, one from Alexandria in space group Fmmm, lies 35 meV per atom below the crystal. That structure has a formation energy of −0.065 eV per atom and 17.6 Å³ per atom, and is listed with 8 atoms in its primitive cell. On its own mesh of k-points, that structure's gap is zero in r²SCAN.", "No moments survive from a start with parallel spins."]}, "run_times": {"relaxation_and_ground_state": ["The learned potential PET-MAD, first guess at the structure, which DFT may not use (8 atoms): 16 s on 4 vCPUs (AMD EPYC).", "r²SCAN single point, 3 runs (8 atoms): from 13 s (240 k-points, light settings) to 30 s (240 k-points, spin-polarised, light settings) on 4 vCPUs (Intel Xeon), summing to 58 s.", "r²SCAN single point (8 atoms, 675 k-points): 17 s on 16 vCPUs (Intel Xeon).", "r²SCAN relaxation, 2 runs (8 atoms, 7 steps): 21 s (240 k-points) and 34 s (675 k-points) on 16 vCPUs (Intel Xeon).", "r²SCAN single point with band energies (8 atoms, 336 k-points, bands at 485 k-points): 18 s on 16 vCPUs (Intel Xeon).", "Together these used 29 vCPU-minutes."]}}